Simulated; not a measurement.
{"subject": "A step of wet etching: the Si–O bond of Si(OH)₃–OSiH₃, attacked in water by F⁻, with 3 further water molecules", "context": "The cluster is a free molecule that stands for one site of SiO₂, with no lattice to hold it. The etchant is met in ammonium fluoride and buffered HF. Clusters and etchants are crossed systematically, so this needn't be a workable etch, and one step's rate isn't a film's etch rate.", "cluster_smiles": "O[Si:1](O)(O)[O:2][SiH3]", "etchant_smiles": "[F-:3]", "numbered_atoms": "1 is the centre, 2 leaves it, and 3 or an atom like it attacks. Protons on N, O, S and halogens are free to move, so the names are of the starting forms.", "total_charge": -1, "method": {"search": "A learned potential (OrbMol-v2), with a correction for the solvent that we fitted to DFT, searched at random for the complexes, intermediates and saddles, with protons passing directly or by way of the other molecules. It kept only paths on which the named etchant breaks the named bond, though a water may bind the centre too, and which leave the cluster's other bonds whole. So an attack by another of the molecules, on another bond or on a capping group may be faster. Most of that search ran on a quicker network that we taught to copy the potential, which then refined the lowest. All structures are closed shells, so no path by way of radicals, or of the solid's own electrons and holes, was searched.", "structures_and_vibrations": "B3LYP-D4 in PySCF, in a C-PCM continuum of water with SMD's radii (but at least 2 Å for metals), then converged the lowest candidates, followed each saddle downhill to both its ends by relaxations in short steps, and gave the vibrations, by differences of its forces. Its basis is def2-SVP on H to F, and def2-TZVP on heavier atoms without the main groups' f functions, with diffuse functions on N, chalcogens and halogens. Every structure, vibration and energy here is from DFT or beyond. ", "energies": "Final energies are single points by PySCF, in the def2-TZVPD basis with density fitting, in SMD's continuum of water at 25 °C, with SMD18's radii for Br and I and at least 2 Å for each metal. Elements past Kr have def2's scalar-relativistic core potentials, and there is no other relativity, no spin–orbit coupling and no counterpoise correction. The second continuum is C-PCM, with 1.2 times the van der Waals radii (1.32 Å for H, and at least 2.4 Å for metals) and no surface tensions. The values in a vacuum are on the same structures. There most ions with two or more negative charges don't bind their last electrons, which only the basis holds in. CCSD(T) is a composite estimate of its basis limit in a vacuum, with ωB97M-V's solvation energy added: Hartree–Fock in quadruple zeta, MP2's correlation extrapolated from triple and quadruple zeta (both by PySCF), and Psi4's DLPNO-CCSD(T) less its local MP2 in triple zeta, with its normal cut-offs, but for a tight one on pairs and looser ones on triples. The bases are jun-cc-pV(n+d)Z for H, B to F and Al to Cl, cc-pwCVnZ for the d block, and aug-cc-pwCVnZ less its highest diffuse shell for the heavier p block, with core potentials from Cu on. The d block's outer cores and the heavier p block's d shells are correlated, and other cores are frozen. On 14 small reactions of ours, the local approximation was 0.014 eV (0.6% of their mean size) from canonical CCSD(T) on average, and at most 0.04 eV (3%), and bound every complex a little too weakly.", "charges_and_bond_orders": "Charges, Wiberg's bond orders (both in intrinsic atomic orbitals) and frontier levels are ωB97M-V's in SMD. Atoms are numbered by their lines in that point's own structure, and angles are in degrees.", "free_energies": "A free energy adds to each method's energy the zero-point and thermal terms of a rigid rotor and harmonic oscillator, with Grimme's free-rotor entropy for soft modes, at 1 mol/L. Each state is the lowest arrangement that was found for it, with no symmetry number or entropy of conformers, so values are for one bond. Changes of conformer and of hydrogen bonds, the moves of protons away from an intermediate's centre or within the reactants' and products' complexes, and a metal's uptake of water are all taken to be fast.", "barriers_and_rates": "The barrier is the largest rise in free energy along the path, from the separate reactants, their complex, or any intermediate that is reached before that rise's top. B3LYP-D4, with estimated thermal terms, judges which minima off the path are so reached. But where such a minimum seemed deep enough to raise the barrier, and its way in lay within about 30 kJ/mol of that top, ωB97M-V at 25 °C settles it for all methods. Every method's barrier is along the path that is lowest by ωB97M-V, which needn't be its own lowest. Rates are Eyring's, with no tunnelling or recrossing. The continuum is that of pure water at 25 °C at every temperature, which is a rough stand-in for a hot or concentrated bath, and its own entropy is counted in the energy. Bringing molecules together costs a gas's entropy here, so a barrier from the separate reactants probably grows too fast with temperature, by roughly 15 kJ/mol in 100 K, and these rates give no reliable activation energy."}, "known_errors": "These calculations missed their check against measurements, in every method. On 31 measured rates of molecules in water, ωB97M-V's barriers are 13 kJ/mol (17%) off on average, which is over a hundredfold in rate. It orders 49 of 53 clearly different pairs of molecules' rates rightly, but its differences are about as far off as the measured ones are large. Against 19 etch rates of Si, Ge and their compounds, each taken as one site's barrier, it's 27 kJ/mol (30%) off, and orders only 16 of 21 clear pairs rightly, so it doesn't predict selectivities. Its 22 activation energies are 30 kJ/mol (51%) too low on average. No molecule tested an oxidation, fluoride's attack on Si, or any bond of Si or Ge but Si–O, and nothing tested HfO₂, ZrO₂, a low-k film or any III–V compound but AlN. For Si–O bonds, ωB97M-V's barriers are 13 kJ/mol (19%) too high on average for four methylsiloxanes with H₃O⁺ and OH⁻, but 30 (30%) too low against six etch rates of silica. In our own tests, three new searches in place of the one, with an earlier and less thorough way of following them up, moved 102 barriers by 4 kJ/mol (6%) on average, 13 of them by over 10, and by at most 26. Converging and vibrating the structures again in a triple-zeta basis on every atom moved 21 smaller cases' barriers by 1.2 kJ/mol (1.4%) on average, and by at most 4. The forces leave out the grid's response. Adding it, on a finer grid, moved 34 structures' free energies by 0.3 kJ/mol on average (0.4% of a typical barrier), and by at most 3.", "separate_reactants": {"about": "The zero of every level is the cluster alone at 1 mol/L, and the etchant together with its waters at 1 mol/L, each in the continuum.", "cluster": {"centre": "Si2", "centre's_charge": 1.97, "centre's_neighbours": [{"atoms": "Si2–O5", "group": "O(Si), which leaves", "length_ang": 1.618, "bond_order": 0.72, "charge": -1.03, "hydrogen_bonds_accepted": 0}, {"atoms": "Si2–O1", "group": "OH", "length_ang": 1.633, "bond_order": 0.75, "charge": -0.91, "hydrogen_bonds_accepted": 0, "angle_from_the_leaving_atom": 112}, {"atoms": "Si2–O3", "group": "OH", "length_ang": 1.638, "bond_order": 0.75, "charge": -0.92, "hydrogen_bonds_accepted": 0, "angle_from_the_leaving_atom": 105}, {"atoms": "Si2–O4", "group": "OH", "length_ang": 1.633, "bond_order": 0.75, "charge": -0.91, "hydrogen_bonds_accepted": 0, "angle_from_the_leaving_atom": 112}], "highest_filled_eV": -11.136, "lowest_empty_eV": 0.59}, "etchant_with_its_waters": {"molecules": "F⁻ + 3 H₂O", "highest_filled_eV": -11.043, "imaginary_modes_counted_as_real_per_cm": ["44i"]}}, "mechanism": "associative: the centre takes a new group, and the bond breaks afterwards", "lowest_path_found": [{"point": "the reactants' complex", "molecules": "Si₂H₆O₄ + F⁻ + 3 H₂O", "free_energy_at_25_C_kJ_per_mol": {"ωB97M-V": 10.1, "PBE0-D3(BJ)": 3.0, "r²SCAN-D4": -1.6, "LC-ωPBE-D3(BJ)": 13.4, "CCSD(T)": 14.2, "ωB97M-V in C-PCM": 1.5}, "energy_without_thermal_terms_by_ωB97M-V_kJ_per_mol": -64.6, "centre": "Si2", "centre's_charge": 1.93, "centre's_neighbours": [{"atoms": "Si2–O5", "group": "O(Si), which leaves", "length_ang": 1.629, "bond_order": 0.71, "charge": -1.03, "hydrogen_bonds_accepted": 0}, {"atoms": "Si2–O1", "group": "OH", "length_ang": 1.635, "bond_order": 0.76, "charge": -0.95, "hydrogen_bonds_accepted": 0, "angle_from_the_leaving_atom": 107}, {"atoms": "Si2–O3", "group": "OH", "length_ang": 1.633, "bond_order": 0.76, "charge": -0.95, "hydrogen_bonds_accepted": 0, "angle_from_the_leaving_atom": 107}, {"atoms": "Si2–O4", "group": "OH", "length_ang": 1.633, "bond_order": 0.76, "charge": -0.95, "hydrogen_bonds_accepted": 0, "angle_from_the_leaving_atom": 107}]}, {"point": "saddle 1", "what": "Between the two ends of its descents, Si2–F7 forms.", "unstable_mode_per_cm": "148i", "that_mode_mostly_changes": ["Si2–F7"], "free_energy_at_25_C_kJ_per_mol": {"ωB97M-V": 32.6, "PBE0-D3(BJ)": 40.1, "r²SCAN-D4": 28.1, "LC-ωPBE-D3(BJ)": 44.3, "CCSD(T)": 38.5, "ωB97M-V in C-PCM": 31.1}, "energy_without_thermal_terms_by_ωB97M-V_kJ_per_mol": -46.9, "centre": "Si2", "centre's_charge": 1.9, "centre's_neighbours": [{"atoms": "Si2–O5", "group": "O(Si), which leaves", "length_ang": 1.676, "bond_order": 0.62, "charge": -1.04, "hydrogen_bonds_accepted": 0}, {"atoms": "Si2–O1", "group": "OH", "length_ang": 1.66, "bond_order": 0.72, "charge": -0.92, "hydrogen_bonds_accepted": 0, "angle_from_the_leaving_atom": 97}, {"atoms": "Si2–O3", "group": "OH", "length_ang": 1.659, "bond_order": 0.72, "charge": -0.92, "hydrogen_bonds_accepted": 0, "angle_from_the_leaving_atom": 97}, {"atoms": "Si2–O4", "group": "OH", "length_ang": 1.646, "bond_order": 0.74, "charge": -0.93, "hydrogen_bonds_accepted": 0, "angle_from_the_leaving_atom": 98}, {"atoms": "Si2–F7", "group": "F", "length_ang": 2.172, "bond_order": 0.23, "charge": -0.66, "hydrogen_bonds_accepted": 2, "angle_from_the_leaving_atom": 177}]}, {"point": "intermediate 1", "what": "an adduct", "molecules": "Si₂H₆O₄F⁻ + 3 H₂O", "free_energy_at_25_C_kJ_per_mol": {"ωB97M-V": 24.5, "PBE0-D3(BJ)": 29.8, "r²SCAN-D4": 21.6, "LC-ωPBE-D3(BJ)": 34.0, "CCSD(T)": 25.7, "ωB97M-V in C-PCM": 18.5}, "energy_without_thermal_terms_by_ωB97M-V_kJ_per_mol": -61.7, "centre": "Si2", "centre's_charge": 1.9, "centre's_neighbours": [{"atoms": "Si2–O5", "group": "O(Si), which leaves", "length_ang": 1.741, "bond_order": 0.54, "charge": -1.02, "hydrogen_bonds_accepted": 1}, {"atoms": "Si2–O1", "group": "OH", "length_ang": 1.688, "bond_order": 0.67, "charge": -0.89, "hydrogen_bonds_accepted": 1, "angle_from_the_leaving_atom": 91}, {"atoms": "Si2–O3", "group": "OH", "length_ang": 1.69, "bond_order": 0.67, "charge": -0.89, "hydrogen_bonds_accepted": 1, "angle_from_the_leaving_atom": 91}, {"atoms": "Si2–O4", "group": "OH", "length_ang": 1.681, "bond_order": 0.69, "charge": -0.91, "hydrogen_bonds_accepted": 0, "angle_from_the_leaving_atom": 91}, {"atoms": "Si2–F7", "group": "F", "length_ang": 1.765, "bond_order": 0.46, "charge": -0.67, "hydrogen_bonds_accepted": 0, "angle_from_the_leaving_atom": 180}]}, {"point": "saddle 2", "what": "Between the two ends of its descents, Si2–O5 breaks.", "unstable_mode_per_cm": "112i", "that_mode_mostly_changes": ["Si2–O5"], "free_energy_at_25_C_kJ_per_mol": {"ωB97M-V": 57.1, "PBE0-D3(BJ)": 58.0, "r²SCAN-D4": 47.3, "LC-ωPBE-D3(BJ)": 68.0, "CCSD(T)": 59.6, "ωB97M-V in C-PCM": 52.3}, "energy_without_thermal_terms_by_ωB97M-V_kJ_per_mol": -22.7, "centre": "Si2", "centre's_charge": 1.94, "centre's_neighbours": [{"atoms": "Si2–O5", "group": "O(Si), which leaves", "length_ang": 2.361, "bond_order": 0.2, "charge": -1.04, "hydrogen_bonds_accepted": 2}, {"atoms": "Si2–O1", "group": "OH", "length_ang": 1.633, "bond_order": 0.77, "charge": -0.93, "hydrogen_bonds_accepted": 0, "angle_from_the_leaving_atom": 85}, {"atoms": "Si2–O3", "group": "OH", "length_ang": 1.647, "bond_order": 0.73, "charge": -0.91, "hydrogen_bonds_accepted": 0, "angle_from_the_leaving_atom": 84}, {"atoms": "Si2–O4", "group": "OH", "length_ang": 1.648, "bond_order": 0.73, "charge": -0.91, "hydrogen_bonds_accepted": 0, "angle_from_the_leaving_atom": 81}, {"atoms": "Si2–F7", "group": "F", "length_ang": 1.644, "bond_order": 0.55, "charge": -0.63, "hydrogen_bonds_accepted": 0, "angle_from_the_leaving_atom": 176}]}, {"point": "the products' complex", "molecules": "SiH₃O₃F + SiH₃O⁻ + 3 H₂O", "free_energy_at_25_C_kJ_per_mol": {"ωB97M-V": 26.5, "PBE0-D3(BJ)": 16.4, "r²SCAN-D4": 8.4, "LC-ωPBE-D3(BJ)": 33.0, "CCSD(T)": 26.8, "ωB97M-V in C-PCM": 17.1}, "energy_without_thermal_terms_by_ωB97M-V_kJ_per_mol": -45.0, "centre": "Si2", "centre's_charge": 1.98, "centre's_neighbours": [{"atoms": "Si2–O5", "group": "O(Si), which leaves", "length_ang": 3.593, "bond_order": 0, "charge": -1.02, "hydrogen_bonds_accepted": 3}, {"atoms": "Si2–O1", "group": "OH", "length_ang": 1.626, "bond_order": 0.77, "charge": -0.95, "hydrogen_bonds_accepted": 0}, {"atoms": "Si2–O3", "group": "OH", "length_ang": 1.625, "bond_order": 0.78, "charge": -0.95, "hydrogen_bonds_accepted": 0}, {"atoms": "Si2–O4", "group": "OH", "length_ang": 1.614, "bond_order": 0.81, "charge": -0.97, "hydrogen_bonds_accepted": 0}, {"atoms": "Si2–F7", "group": "F", "length_ang": 1.62, "bond_order": 0.6, "charge": -0.6, "hydrogen_bonds_accepted": 0}], "imaginary_modes_counted_as_real_per_cm": ["6i"]}], "barrier": {"at_25_C_kJ_per_mol": {"ωB97M-V": 57.1, "PBE0-D3(BJ)": 58.0, "r²SCAN-D4": 48.9, "LC-ωPBE-D3(BJ)": 68.0, "CCSD(T)": 59.6, "ωB97M-V in C-PCM": 52.3}, "range_over_the_methods_kJ_per_mol": 19.1, "that_range_as_percent_of_ωB97M-V's_barrier": 33, "by_ωB97M-V_it_runs": "from the separate reactants to saddle 2", "its_parts_by_ωB97M-V_kJ_per_mol": {"energy_in_a_vacuum": -110.4, "the_continuum": 87.7, "zero_point_energy": 16.2, "thermal_enthalpy": -6.6, "minus_T_times_entropy": 70.2}, "the_same_rise_by_the_structures'_B3LYP-D4_kJ_per_mol": 72.6}, "rates": [{"celsius": 25, "barrier_by_ωB97M-V_kJ_per_mol": 57.1, "log10_of_the_rate_per_second_with_1_mol_per_L_of_etchant": {"ωB97M-V": 2.8, "PBE0-D3(BJ)": 2.6, "r²SCAN-D4": 4.2, "LC-ωPBE-D3(BJ)": 0.9, "CCSD(T)": 2.3, "ωB97M-V in C-PCM": 3.6}, "log10_of_the_dilute_rate_constant_from_the_separate_reactants_by_ωB97M-V_L_per_mol_s": 2.8}, {"celsius": 80, "barrier_by_ωB97M-V_kJ_per_mol": 69.4, "log10_of_the_rate_per_second_with_1_mol_per_L_of_etchant": {"ωB97M-V": 2.6, "PBE0-D3(BJ)": 2.5, "r²SCAN-D4": 4.1, "LC-ωPBE-D3(BJ)": 1.0, "CCSD(T)": 2.2, "ωB97M-V in C-PCM": 3.3}}], "net_reaction": {"about": "That bond's reaction with the neutral reagent, between separate molecules in the continuum with no explicit water, each at 1 mol/L but for water, which is pure. Against eight measured equilibria, ωB97M-V's net reactions are 28 kJ/mol (109%) too favourable for the four in which HF replaces a borate's OH, and 6 (47%) off on average for the rest. Against the NBS tables (Wagman et al., J. Phys. Chem. Ref. Data 11, Suppl. 2, 1982), ωB97M-V in SMD hydrates a lone HF 14 kJ/mol (43%) too weakly, and a water 4 kJ/mol (16%) too strongly, which by itself makes the side with HF too high.", "smiles": "F + O[Si](O)(O)O[SiH3] >> O[SiH3] + O[Si](O)(O)F", "free_energy_at_25_C_kJ_per_mol": {"ωB97M-V": -29.5, "PBE0-D3(BJ)": -27.8, "r²SCAN-D4": -32.4, "LC-ωPBE-D3(BJ)": -26.5, "CCSD(T)": -28.0, "ωB97M-V in C-PCM": -26.4}, "energy_without_thermal_terms_by_ωB97M-V_kJ_per_mol": -22.8}, "starts_in_the_search": 9622, "series": ["Si–OSiH₃, with OH or F on the centre, in which what changes is the number of F groups on the centre", "Si–OSiH₃, with OH or OSiH₃ on the centre, in which what changes is the number of OSiH₃ groups on the centre", "Si(OH)₂–OSiH₃, with OH or O⁻ on the centre, in which what changes is the number of O⁻ groups on the centre", "Si(OH)₃ bound to another Si through O, in which what changes is the group that leaves", "Si–OSiH₃, with OH or CH₃ on the centre, in which what changes is the number of CH₃ groups on the centre", "Si–OSiH₃, with OH or H on the centre, in which what changes is the number of H groups on the centre", "Si–OSiH₃, with OH or NH₂ on the centre, in which what changes is the number of NH₂ groups on the centre", "Si(OH)₃ bound to SiH₃ through a bridge, in which what changes is the bridge", "Si(OH)₃–OSiH₃ with each etchant"], "structures_ang": {"the separate cluster": ["O -1.291 1.929 0.038", "Si -0.788 0.436 0.470", "O 0.247 0.451 1.739", "O -2.203 -0.311 0.795", "O 0.019 -0.307 -0.720", "Si 1.414 -0.958 -1.309", "H -0.630 2.605 -0.171", "H -0.037 0.858 2.571", "H -2.192 -1.245 1.052", "H 2.207 0.100 -1.977", "H 2.203 -1.549 -0.201", "H 1.050 -2.008 -2.287"], "the reactants' complex": ["O -1.222 0.287 0.806", "Si -0.227 -0.962 0.455", "O -0.310 -1.385 -1.121", "O 1.310 -0.663 0.920", "O -0.744 -2.248 1.311", "Si -1.724 -2.762 2.527", "F 1.134 2.376 -1.767", "O -0.319 0.591 -2.917", "O 2.849 0.761 -0.733", "O -0.328 2.753 0.315", "H -0.891 1.215 0.648", "H -0.331 -0.654 -1.801", "H 1.900 -0.152 0.298", "H -1.393 -2.056 3.789", "H -1.508 -4.217 2.701", "H -3.145 -2.508 2.185", "H -1.207 0.963 -3.030", "H 0.224 1.324 -2.499", "H 2.214 1.401 -1.175", "H 3.202 0.215 -1.451", "H 0.267 2.651 -0.486", "H 0.250 3.072 1.025"], "saddle 1": ["O -1.269 0.010 1.923", "Si 0.186 -0.294 1.186", "O 1.504 0.581 1.688", "O 0.180 -0.908 -0.341", "O 0.551 -1.708 2.007", "Si 0.777 -3.285 1.647", "F -0.285 1.602 0.237", "O -0.340 0.408 -2.777", "O 1.326 2.408 -1.686", "O -2.406 1.677 -1.324", "H -1.657 0.850 1.637", "H 1.477 1.496 1.372", "H -0.019 -0.350 -1.124", "H 1.040 -4.011 2.914", "H 1.940 -3.480 0.742", "H -0.423 -3.879 1.002", "H -1.179 0.813 -2.466", "H 0.325 1.113 -2.614", "H 0.779 2.150 -0.899", "H 2.218 2.086 -1.488", "H -3.059 1.052 -0.976", "H -1.666 1.670 -0.663"], "intermediate 1": ["O -0.841 0.703 -1.490", "Si 0.262 1.351 -0.389", "O -0.147 1.421 1.249", "O 1.717 1.992 -0.937", "O 1.001 -0.209 -0.164", "Si 2.303 -0.886 -0.889", "F -0.494 2.932 -0.606", "O -0.436 -2.199 1.123", "O -1.636 -0.305 2.789", "O -1.906 -1.856 -1.271", "H -1.472 1.358 -1.825", "H -0.572 2.262 1.474", "H 1.654 2.919 -1.205", "H 2.289 -0.701 -2.363", "H 2.260 -2.344 -0.604", "H 3.586 -0.356 -0.360", "H 0.114 -1.495 0.706", "H -0.952 -1.698 1.793", "H -1.122 0.329 2.230", "H -2.564 -0.139 2.564", "H -1.551 -0.948 -1.402", "H -1.492 -2.128 -0.424"], "saddle 2": ["O 1.965 -0.604 -0.876", "Si 2.123 -0.327 0.726", "O 2.489 1.204 1.211", "O 1.400 -1.357 1.791", "O -0.086 0.492 0.584", "Si -0.901 1.481 1.575", "F 3.636 -0.943 0.913", "O 0.000 0.930 -2.043", "O -1.839 -1.053 -2.824", "O -1.499 -1.664 -0.185", "H 1.276 -0.113 -1.382", "H 1.775 1.855 1.163", "H 0.445 -1.217 1.867", "H -2.146 2.008 0.943", "H -1.304 0.817 2.851", "H -0.070 2.667 1.957", "H -0.666 0.318 -2.428", "H -0.184 0.906 -1.066", "H -1.788 -1.348 -1.878", "H -2.751 -0.750 -2.945", "H -0.915 -2.426 -0.061", "H -0.961 -0.874 0.106"], "the products' complex": ["O 0.632 -0.243 -3.088", "Si 1.247 -0.930 -1.749", "O 0.276 -2.115 -1.207", "O 1.685 0.112 -0.597", "O 0.146 0.403 1.401", "Si 0.433 1.362 2.670", "F 2.610 -1.609 -2.300", "O -0.146 -2.199 1.421", "O -1.474 1.320 -2.593", "O -2.048 0.614 -0.048", "H -0.154 0.358 -2.956", "H 0.151 -2.227 -0.221", "H 1.080 0.256 0.225", "H 1.757 2.049 2.573", "H 0.437 0.608 3.960", "H -0.597 2.437 2.811", "H -0.028 -1.205 1.533", "H 0.571 -2.605 1.931", "H -1.232 2.259 -2.581", "H -1.697 1.096 -1.648", "H -1.222 0.539 0.521", "H -2.426 -0.278 -0.058"]}, "run_times": ["search by a learned potential (OrbMol-v2) plus a model of solvation, 3 runs (10 to 22 atoms): 74 to 1,411 s each on 16 vCPUs (AMD EPYC, Intel Xeon).", "convergence of saddles, with the descents to their ends, by B3LYP-D4 in C-PCM water, in PySCF, 2 runs (22 atoms): 433 to 524 s each on 8 vCPUs (AMD EPYC, Intel Xeon).", "relaxation of the lowest candidates by B3LYP-D4 in C-PCM water, in PySCF, 3 runs (22 atoms): 277 to 303 s each on 8 vCPUs (AMD EPYC).", "vibrations by B3LYP-D4 in C-PCM water, in PySCF, 5 runs (22 atoms): 414 to 510 s each on 16 vCPUs (AMD EPYC, Intel Xeon).", "relaxation of the lowest candidates by B3LYP-D4 in C-PCM water, in PySCF, 5 runs (2 to 12 atoms): 12 to 195 s each on 4 vCPUs (AMD EPYC, Intel Xeon).", "vibrations by B3LYP-D4 in C-PCM water, in PySCF, 5 runs (2 to 12 atoms): 7 to 177 s each on 4 vCPUs (AMD EPYC, Intel Xeon).", "search by a learned potential (OrbMol-v2) plus a model of solvation, 3 runs (2 to 8 atoms): 11 to 142 s each on 4 vCPUs (AMD EPYC).", "def2-TZVPD single points in PySCF, in four functionals in SMD water, and in ωB97M-V also in C-PCM and a vacuum, 10 runs (2 to 22 atoms): 11 to 702 s each on 4 vCPUs (AMD EPYC, Intel Xeon)."]}